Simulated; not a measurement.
{"formula": "C4H8N10O6", "space_group": "P2_1/c", "property": "relaxed structure and formation energy", "method": {"name": "r²SCAN+rVV10", "program": "dft", "known_error": "On molecular and organic crystals with hydrogen in our tests, none with a Hubbard U, it put 14 formation energies 0.1 eV per atom below their measured enthalpies, and made volumes 5% too small, on average. Its competing phases and elements may have used any of our builds. Put on one zero, their energies agreed within 0.13 meV per atom in nine of ten, but about one magnetic run in fifty ended in another state."}, "notes": ["The hull is built from a list of measured and predicted phases of these elements, in the same method. Most of those were relaxed by a learned potential and then loosely by DFT, which in a few left the potential's cell as it was.", "The formation energy leaves out zero-point energy, which matters with so much hydrogen, and in our tests those of compounds rich in N–H bonds lay 0.06 to 0.19 eV per atom below their measured enthalpies.", "The cohesive energy is relative to free atoms, and not to free molecules.", "An organic compound can lie far above the hull and still keep, since its bonds change only over high barriers.", "The groups are judged by their atoms' distances, and leave out bonds to metals.", "A label such as C1 counts that element's sites, in the structure's order.", "The formation energy is relative to graphite, H₂ molecules, O₂ molecules and N₂ molecules.", "In a crystal of molecules, the gap in r²SCAN+rVV10 was typically 35 to 45% narrower than by G₀W₀ in our tests."], "values": {"formation_energy_eV_per_atom": -0.273, "energy_above_hull_meV_per_atom": 386, "cohesive_energy_eV_per_atom": 4.37, "band_gap_eV": 3.27, "gap_is_direct": true, "least_direct_gap_eV": 3.27, "density_g_per_cm3": 1.91, "volume_Å3_per_atom": 9.09, "magnetic_order": "none", "covalent_groups_of_non_metals_per_formula_unit": {"C4H4N10O4": 1, "H2O": 2}, "dimensions_of_bonding": 0, "is_polar": false, "nearest_neighbours_Å": {"H–O": 0.97, "H–N": 1.03, "O–N": 1.23, "C–N": 1.31}, "neighbours": {"C1": "2 N at 1.31 and 1.36 Å and 1 C at 1.43 Å", "C2": "3 N (2 at 1.34 and 1 at 1.35 Å)", "H1 and H4": "1 N at 1.03 to 1.05 Å, facing 1 O at 1.64 to 1.70 Å (N–H···O 170 to 174°)", "H2": "1 O at 0.98 Å, facing 1 N at 1.88 Å (O–H···N 172°)", "H3": "1 O at 0.97 Å, facing 1 O at 2.57 Å (O–H···O 168°)", "O1 and O3": "1 N at 1.23 to 1.25 Å", "O2": "2 H at 0.97 and 0.98 Å (105° apart)", "N1 and N4": "1 C at 1.31 to 1.34 Å and 1 N at 1.34 to 1.35 Å (C–N–N 104 to 117°)", "N2": "1 H at 1.03 Å, 1 C at 1.34 Å and 1 N at 1.35 Å (C–N–N 112°)", "N3": "2 O at 1.23 and 1.25 Å and 1 N at 1.34 Å", "N5": "1 H at 1.05 Å and 2 C at 1.35 and 1.36 Å (C–N–C 106°)"}, "lowest_mixture_of_other_formulas": [{"formula": "C3H3O3N3", "space_group": "C2/c", "share_of_atoms": 0.429, "formation_energy_eV_per_atom": -0.711, "structure_is_from": "the Materials Project"}, {"formula": "NH4HCO3", "space_group": "Pccn", "share_of_atoms": 0.357, "formation_energy_eV_per_atom": -0.965, "structure_is_from": "the Materials Project"}, {"formula": "N2", "space_group": "P4_2/mnm", "share_of_atoms": 0.214, "formation_energy_eV_per_atom": -0.047, "structure_is_from": "the Materials Project"}], "energy_above_that_mixture_meV_per_atom": 386}, "measured": ["The calculation began from the structure of COD 4102976 (doi:10.1021/ja1055033).", "Measured: volume 9.78 Å³/atom (173 K, diffraction)."], "structure": {"cell": {"a": 5.011, "b": 17.902, "c": 6.25, "beta": 114.84}, "sites": [["C", "4e", 0.0698, 0.0331, 0.0632], ["C", "4e", 0.4097, 0.1088, 0.2904], ["H", "4e", 0.0975, 0.1986, 0.2025], ["H", "4e", 0.0607, 0.091, 0.6062], ["H", "4e", 0.3621, 0.1232, 0.7759], ["H", "4e", 0.5166, 0.5053, 0.755], ["O", "4e", 0.045, 0.7143, 0.8146], ["O", "4e", 0.2693, 0.0783, 0.6917], ["O", "4e", 0.4942, 0.7455, 0.0481], ["N", "4e", 0.0653, 0.5968, 0.4537], ["N", "4e", 0.1489, 0.1436, 0.187], ["N", "4e", 0.2928, 0.6993, -0.0271], ["N", "4e", 0.3217, 0.6292, 0.0527], ["N", "4e", 0.3605, 0.0376, 0.211]], "relaxed_in": "r²SCAN+rVV10", "before_relaxation": {"source": "a measured one from the Crystallography Open Database", "space_group": "P2_1/c", "cell": {"a": 5.25, "b": 17.886, "c": 6.482, "beta": 115.89}, "sites": [["C", "4e", 0.0733, 0.0334, 0.0616], ["C", "4e", 0.4128, 0.1073, 0.2802], ["H", "4e", 0.128, 0.1994, 0.184], ["H", "4e", 0.164, 0.12, 0.663], ["H", "4e", 0.342, 0.079, 0.591], ["H", "4e", 0.469, 0.514, 0.755], ["O", "4e", 0.0394, 0.7119, 0.859], ["O", "4e", 0.3269, 0.0878, 0.725], ["O", "4e", 0.4741, 0.7438, 0.0682], ["N", "4e", 0.0491, 0.598, 0.4607], ["N", "4e", 0.1682, 0.1442, 0.1791], ["N", "4e", 0.2836, 0.6969, 0], ["N", "4e", 0.3228, 0.6254, 0.0717], ["N", "4e", 0.352, 0.0353, 0.2065]]}}, "notes_on_the_results": {"notes": ["DFT reaches this structure both by itself and after a learned potential has taken the relaxation's first steps. No distortion of lower symmetry was looked for, except any that an order of spins or orbitals brings, so the crystal may be unstable against one.", "Its volume ends 7% smaller than in the measured structure from which it began. The calculation leaves out thermal and zero-point expansion.", "The strongest bonds, judged by their lengths, form separate C₄H₄O₄N₁₀ and H₂O groups, and the shortest contact between those is H–O at 1.64 Å. Between atoms other than H it is O–O at 2.66 Å.", "No moments survive from a start with parallel spins.", "The band gap is direct, at a point near k = (0.46, 0, −0.57). Here k is in the reciprocal axes of the conventional cell."]}, "run_times": {"relaxation_and_ground_state": ["The learned potential PET-MAD, first guess at the structure, which DFT may not use (56 atoms): 29 s on 4 vCPUs (Intel Xeon).", "r²SCAN+rVV10 single point, 2 runs (56 atoms, 20 k-points, spin-polarised): 10 to 17 s each on 16 vCPUs (Intel Xeon).", "r²SCAN+rVV10 relaxation, 5 runs (56 atoms): from 8 s (20 k-points, 2 steps) to 36 s (12 k-points, 17 steps) on 16 vCPUs, summing to 2.0 min.", "r²SCAN+rVV10 single point with band energies, 3 runs (56 atoms, 20 k-points): from 20 s (bands at 22 k-points) to 36 s (bands at 58 k-points) on 16 vCPUs (Intel Xeon), summing to 80 s.", "Together these used 62 vCPU-minutes."]}}